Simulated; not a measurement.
{"formula": "RbDyS2", "space_group": "R-3m", "property": "dielectric response", "method": {"name": "r²SCAN perturbation theory for the field, and r²SCAN+rVV10 finite displacements for the vibrations, at 0 K", "program": "our DFT code", "known_error": "In our tests against measurements, in r²SCAN, electronic permittivities of main-group and closed-shell compounds were typically 4% too high (65 crystals), and static ones under 20 were 4% off (85, mostly measured at room temperature), but no tested crystal had 4f in the core without being an oxide."}, "notes": ["The indices and the reflectance, at normal incidence, hold well below the gap and above the vibrations, and the polarisability is by Clausius and Mossotti's relation. A single permittivity is a mean over directions, and the single index and the reflectance follow from the mean electronic permittivity. The principal indices are listed lowest first, and the birefringence is their spread.", "Tensors have x along a and y in the plane of a and b, and a Born tensor is that of the atom at its site's listed position, with a row for each direction of the field.", "The listed frequencies are harmonic, at Γ and transverse, with each degenerate set given once. Stability away from Γ wasn't calculated.", "The remaining notes are on the crystal's structure and ground state.", "Dy is calculated as trivalent, with its 4f electrons held in the core, so their moment and levels are left out. Its PAW file is pslibrary's, regenerated with an added f projector that was set by agreement with VASP.", "The gap in r²SCAN+rVV10 is usually too narrow, but the 4f levels that are left out, above all Pr's and Tb's, can really lie inside a wide gap, and make the real one narrower still."], "values": {"static_permittivity": 11.0, "electronic_permittivity": 4.51, "ionic_permittivity": 6.53, "refractive_index": 2.12, "principal_refractive_indices": [1.975, 2.193, 2.193], "birefringence": 0.218, "reflectance_below_the_gap": 0.129, "electronic_polarisability_Å3_per_formula_unit": 13.8, "static_permittivity_tensor": [[12.9, 0, 0], [0, 12.9, 0], [0, 0, 7.25]], "electronic_permittivity_tensor": [[4.81, 0, 0], [0, 4.81, 0], [0, 0, 3.9]], "born_charges_e": [{"site": "Rb", "mean": 1.29, "tensor": [[1.03, 0, 0], [0, 1.03, 0], [0, 0, 1.82]]}, {"site": "Dy", "mean": 3.49, "tensor": [[4.27, 0, 0], [0, 4.27, 0], [0, 0, 1.94]]}, {"site": "S", "mean": -2.39, "tensor": [[-2.65, 0, 0], [0, -2.65, 0], [0, 0, -1.88]]}], "infrared_active_frequencies_cm-1": [74, 126, 178, 242], "permittivity_that_each_adds": [0.0, 0.52, 5.41, 0.6], "other_optical_frequencies_cm-1": [218, 280], "highest_polar_longitudinal_frequency_cm-1": 297}, "structure": {"cell": {"a": 4.036, "c": 22.828}, "sites": [["Rb", "3a", 0, 0, 0], ["Dy", "3b", 0, 0, 0.5], ["S", "6c", 0, 0, 0.2312]], "relaxed_in": "r²SCAN+rVV10", "starting_structure": "a measured one from the Crystallography Open Database"}, "ground_state": {"method": "r²SCAN+rVV10", "program": "our DFT code", "energy_above_hull_meV_per_atom": 0, "magnetic_order_without_4f_moments": "none"}, "notes_on_the_results": {"notes": ["Of the 6.53 that the ions add to the mean permittivity, 5.41 comes from the vibration at 178 cm⁻¹ (kinetic energy 78% S and 19% Dy) and 0.60 from that at 242 cm⁻¹ (72% S and 28% Dy). The lowest vibration that adds 0.1 or more is at 126 cm⁻¹ (73% Rb and 19% Dy), and adds 0.52. The polar vibrations' mean frequency, weighted by what each adds and taken over inverse squares, is 175 cm⁻¹.", "The lowest optical vibration's kinetic energy is 70% Rb and 29% Dy, and the highest one's 100% S.", "The structure's symmetry forbids piezoelectricity."]}, "run_times": {"this_property": ["Our DFT code, r²SCAN+rVV10 finite-difference Γ-point phonons with their ground state (4 atoms, 100 k-points): 3.5 min on 4 vCPUs (AMD EPYC).", "Our DFT code, r²SCAN DFPT permittivity and Born charges with their ground state (4 atoms, 100 k-points, 240-point k-mesh for the field's response in a reduced basis, 1,400-point k-mesh for the sum of the electric susceptibility): 2.0 min on 4 vCPUs (AMD EPYC).", "Together these used 22 vCPU-minutes."]}}